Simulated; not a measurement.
{"formula": "KBe2VF8", "space_group": "R-3", "property": "band gap", "method": {"name": "HSE06, without phonons or spin–orbit coupling", "program": "dft", "known_error": "In our tests on 44 magnetic insulators of 3d metals, HSE06 missed the measured gap, mostly an edge of absorption, by 0.7 eV on average, and was usually too wide."}, "notes": ["Excitations within a partly filled d shell can absorb light far below this gap.", "Coordinates of k are in the reciprocal axes of the conventional cell.", "The remaining notes are on the crystal's structure and ground state.", "r²SCAN+U can choose the wrong magnetic order, or give one to a crystal that really has none."], "caution": "The crystal's structure or ground state is in some doubt; see the notes after the results.", "values": {"band_gap_eV": 3.82, "gap_type": "direct", "valence_top_at": "zone-boundary point k = (0, 0.5, 1)", "conduction_bottom_at": "zone-boundary point k = (0, 0.5, 1)", "least_direct_gap_eV": 3.82, "sizes_of_the_largest_moments_within_atomic_spheres_μB": {"V": 1.56}}, "structure": {"cell": {"a": 4.767, "c": 23.158}, "sites": [["K", "3a", 0, 0, 0], ["Be", "6c", 0, 0, 0.2415], ["V", "3b", 0, 0, 0.5], ["F", "6c", 0, 0, 0.3052], ["F", "18f", 0.0134, 0.3739, 0.8831]], "relaxed_in": "r²SCAN+U (U = 1 eV on V)", "starting_structure": "a calculated one from the Alexandria database"}, "ground_state": {"method": "r²SCAN+U", "program": "dft", "energy_above_hull_meV_per_atom": 19, "band_gap_eV": 1.97, "magnetic_order": "ferromagnetic", "kind_of_order_is_decided_in_this_method": false}, "notes_on_the_results": {"notes": ["Both edges belong to the majority spin.", "The conduction bands are as low at a point near k = (0.33, 0.33, 0.45), to within 0.01 eV.", "The remaining notes are on the crystal's structure and ground state.", "The magnetic order is undecided, since the lowest states are too close to rank with confidence."]}, "run_times": {"this_property": ["HSE06 single point with band energies (12 atoms, 49 k-points, bands at 4 k-points, spin-polarised): 12 s on 16 vCPUs (AMD EPYC)."]}}